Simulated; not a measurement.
{"material": "amorphous Dy₂Zn₂O₅ on GaN", "family": "amorphous insulators on GaN and silicon carbide", "design": {"channel": "GaN", "host": "Zn", "guest": "Dy", "share": 0.5, "nitrogen": 0}, "what": "one cell of amorphous Dy₂Zn₂O₅", "formula": "Dy26Zn26O65", "method": "Quenched from the melt with the learned potential PET-MAD, which also gave the vibrations, and relaxed with its cell in r²SCAN (our DFT code). The gap with vibrations is from one snapshot, so its difference from the gap at rest is noisy. A gap is at Γ. It passes over one filled level for every 20 anions, and up to as many empty ones that are spread over fewer than ten atoms. The optical permittivity is from r²SCAN in VASP.", "check_against_measurements": {"summary": "Barriers for holes were compared with 18 photoemission values from three groups, mostly of simple oxides on GaN. A change of insulator within one group's values was 0.63 eV off, against 1.03 eV for predicting no change, but among the metal oxides alone it was hardly better than predicting no change. Barriers for electrons failed the same check (1.6 eV off, no better than no change), and oxynitrides, the interface's own dipole and the other properties are unchecked.", "properties": {"barrier for holes": {"bar": "missed, with an error in a change of 0.63 eV, where 0.5 was allowed and predicting no change gives 1.03", "least_change_taken_as_resolved": "0.65 eV"}}, "failed": {"barrier for electrons": "an error in a change of 1.63 eV, against a bar of 0.50 and 1.60 for predicting no change"}}, "known_limit": "Against 12 measured cases on GaN and SiC, ten of this method's conduction edges were within about 0.8 eV, as often high as low. MgO's was about 3 eV too low, and that of an oxide of Al and Ti 1.5 eV too high. So a change in the barrier for electrons between insulators was no better than predicting none. Where our DFT code holds a lanthanide's 4f shell in the core, it uses pslibrary's PAW files with an added f projector. That projector was set by agreement with VASP, so a repeat in VASP isn't wholly independent.", "caveats": ["The learned potential treated Dy as Y. DFT has Dy with its 4f shell in the core, so the edges leave out any 4f levels.", "By our own rule, a cell is partly crystallised if its cations' strongest Bragg peak is over half a perfect crystal's. Glassy ones have 0.15 to 0.4 of it, and some lie between.", "The hybrid's gaps of these glasses can miss those of real films by about 2 eV either way. Silica's is 9.9 eV against a measured 8.9 (Afanas'ev and Stesmans, 2000), and MgO's barriers on GaN are 2.3 eV for holes and 0.1 for electrons, against a measured 1.2 and 2.8 (Supardan and colleagues, 2019)."], "quench_ps": 14.7, "partly_crystallised": false, "density_g_cm3": 7.592, "optical_permittivity_zz": 4.08, "gap_ev": {"r2scan": 2.721, "hse06": 3.834, "dielectric_dependent_pbe0": 4.517, "dielectric_dependent_pbe0_with_vibrations": 4.439}, "cations": {"Dy": {"anions_around": 6.423, "median_bond_angstrom": 2.298}, "Zn": {"anions_around": 4.038, "median_bond_angstrom": 1.983}}, "largest_force_left_ev_angstrom": 0.03, "structure_from_learned_potential": {"lattice_angstrom": [[11.536, 0.0, 0.0], [0.0, 11.536, 0.0], [0.0, 0.0, 11.536]], "sites_fractional": [["O", 0.1565, 0.6067, 0.308], ["O", 0.0526, 0.4269, 0.0269], ["O", 0.0863, 0.0742, 0.8067], ["Zn", 0.7855, 0.2695, 0.6566], ["Dy", 0.2604, 0.1699, 0.3639], ["O", 0.9287, 0.3122, 0.2265], ["O", 0.5822, 0.2381, 0.9557], ["Dy", 0.9313, 0.2443, 0.412], ["Zn", 0.8004, 0.4767, 0.8549], ["Dy", 0.3098, 0.8014, 0.7098], ["O", 0.3795, 0.1939, 0.7597], ["Dy", 0.9815, 0.9798, 0.9507], ["Dy", 0.5783, 0.287, 0.4833], ["O", 0.5559, 0.7738, 0.9479], ["Dy", 0.0301, 0.981, 0.2974], ["O", 0.8535, 0.1364, 0.5637], ["Dy", 0.0897, 0.2501, 0.1228], ["Zn", 0.8435, 0.729, 0.8781], ["Dy", 0.7677, 0.1895, 0.9742], ["Dy", 0.1183, 0.7359, 0.4495], ["O", 0.6962, 0.163, 0.1574], ["O", 0.0745, 0.2573, 0.659], ["O", 0.4689, 0.7529, 0.3326], ["O", 0.2295, 0.4373, 0.5153], ["Dy", 0.0342, 0.0634, 0.6211], ["Zn", 0.3767, 0.5203, 0.7537], ["O", 0.7478, 0.7065, 0.7394], ["O", 0.9825, 0.8039, 0.8532], ["O", 0.4407, 0.3329, 0.1238], ["O", 0.9596, 0.4636, 0.8001], ["O", 0.3923, 0.951, 0.7912], ["Dy", 0.5982, 0.594, 0.3216], ["O", 0.4265, 0.4029, 0.6464], ["Zn", 0.4493, 0.7343, 0.506], ["Zn", 0.3983, 0.4674, 0.4863], ["O", 0.1599, 0.0927, 0.2071], ["Zn", 0.1077, 0.5486, 0.1484], ["Zn", 0.3673, 0.3781, 0.2629], ["O", 0.8729, 0.0771, 0.311], ["O", 0.1373, 0.8811, 0.6027], ["O", 0.9903, 0.4312, 0.4501], ["O", 0.4107, 0.9006, 0.5416], ["O", 0.2636, 0.5406, 0.0679], ["O", 0.8767, 0.917, 0.6458], ["Zn", 0.7764, 0.6083, 0.1273], ["Dy", 0.2933, 0.963, 0.1503], ["Zn", 0.7462, 0.0755, 0.4392], ["O", 0.5678, 0.9415, 0.1573], ["O", 0.5719, 0.0874, 0.4736], ["O", 0.9656, 0.7965, 0.3503], ["O", 0.2874, 0.1124, 0.5499], ["Zn", 0.9015, 0.4246, 0.1011], ["Zn", 0.7054, 0.8399, 0.6421], ["Dy", 0.5242, 0.3197, 0.7919], ["Zn", 0.3083, 0.3846, 0.0046], ["O", 0.7746, 0.6192, 0.4265], ["Zn", 0.188, 0.5586, 0.6231], ["O", 0.763, 0.6172, 0.9638], ["Zn", 0.613, 0.657, 0.8334], ["O", 0.0777, 0.1139, 0.4361], ["O", 0.6422, 0.4862, 0.7956], ["Dy", 0.5084, 0.1547, 0.1288], ["Dy", 0.0261, 0.2699, 0.8411], ["O", 0.4456, 0.6702, 0.767], ["Dy", 0.4756, 0.0581, 0.6418], ["O", 0.6102, 0.7406, 0.5427], ["O", 0.753, 0.995, 0.9734], ["O", 0.9629, 0.1678, 0.003], ["O", 0.0597, 0.6859, 0.0542], ["O", 0.7232, 0.7419, 0.2098], ["O", 0.3185, 0.785, 0.0914], ["O", 0.7784, 0.3807, 0.9979], ["Zn", 0.9652, 0.4759, 0.622], ["O", 0.7398, 0.2655, 0.3967], ["Dy", 0.0952, 0.5677, 0.8944], ["Dy", 0.6911, 0.5688, 0.6023], ["Dy", 0.5215, 0.9389, 0.3619], ["Zn", 0.9636, 0.7473, 0.1798], ["O", 0.2089, 0.8815, 0.3459], ["O", 0.2287, 0.7116, 0.8584], ["Dy", 0.7614, 0.9753, 0.1802], ["Zn", 0.2563, 0.9527, 0.4954], ["O", 0.6879, 0.4625, 0.2069], ["Dy", 0.392, 0.6568, 0.9633], ["O", 0.4115, 0.5227, 0.3262], ["Dy", 0.3295, 0.66, 0.2351], ["O", 0.2074, 0.2554, 0.9604], ["O", 0.4053, 0.0484, 0.0141], ["O", 0.8084, 0.4222, 0.6101], ["Dy", 0.5866, 0.4387, 0.0426], ["Zn", 0.7935, 0.7782, 0.3781], ["O", 0.7107, 0.9212, 0.3695], ["Dy", 0.2715, 0.0842, 0.8797], ["O", 0.1675, 0.9598, 0.9993], ["O", 0.1991, 0.3327, 0.2663], ["Zn", 0.5793, 0.774, 0.1202], ["O", 0.577, 0.4834, 0.4786], ["O", 0.5095, 0.6129, 0.1222], ["Zn", 0.7846, 0.0486, 0.7121], ["O", 0.9419, 0.9106, 0.1321], ["Zn", 0.8911, 0.5267, 0.3613], ["O", 0.9255, 0.5696, 0.2029], ["Zn", 0.1411, 0.4485, 0.3756], ["O", 0.2924, 0.6807, 0.5515], ["Dy", 0.2611, 0.2907, 0.6366], ["O", 0.6345, 0.9733, 0.731], ["Zn", 0.9896, 0.7963, 0.6836], ["Dy", 0.5598, 0.9536, 0.9151], ["O", 0.0371, 0.6428, 0.6102], ["O", 0.2117, 0.4713, 0.7676], ["O", 0.4335, 0.4618, 0.9127], ["Zn", 0.7522, 0.3017, 0.2358], ["O", 0.6172, 0.2262, 0.6603], ["O", 0.8451, 0.1888, 0.7951], ["O", 0.4018, 0.2933, 0.4109], ["O", 0.3984, 0.07, 0.2732], ["Zn", 0.1678, 0.7954, 0.9923]]}, "structure_after_r2scan": {"lattice_angstrom": [[11.496, -0.096, 0.071], [-0.096, 11.421, -0.111], [0.071, -0.111, 11.605]], "sites_fractional": [["O", 0.1564, 0.6079, 0.3079], ["O", 0.0472, 0.4273, 0.0147], ["O", 0.085, 0.0718, 0.809], ["Zn", 0.7876, 0.2719, 0.6643], ["Dy", 0.2629, 0.1773, 0.3651], ["O", 0.9292, 0.3182, 0.2256], ["O", 0.5814, 0.1711, 0.9327], ["Dy", 0.9282, 0.2485, 0.4142], ["Zn", 0.7948, 0.4768, 0.8576], ["Dy", 0.3067, 0.8008, 0.7084], ["O", 0.3751, 0.1934, 0.7646], ["Dy", 0.9785, 0.9744, 0.9504], ["Dy", 0.5819, 0.2898, 0.4907], ["O", 0.552, 0.7759, 0.9456], ["Dy", 0.0302, 0.9837, 0.3047], ["O", 0.8511, 0.1372, 0.5631], ["Dy", 0.0884, 0.2501, 0.125], ["Zn", 0.8254, 0.7367, 0.8818], ["Dy", 0.7688, 0.1796, 0.9719], ["Dy", 0.1185, 0.7365, 0.4511], ["O", 0.699, 0.1641, 0.1531], ["O", 0.0721, 0.258, 0.666], ["O", 0.4691, 0.756, 0.3348], ["O", 0.2355, 0.4264, 0.5132], ["Dy", 0.0292, 0.066, 0.6249], ["Zn", 0.3792, 0.5132, 0.7523], ["O", 0.7408, 0.7095, 0.7404], ["O", 0.9805, 0.7831, 0.8551], ["O", 0.4556, 0.3322, 0.1106], ["O", 0.9499, 0.4624, 0.7947], ["O", 0.3916, 0.9513, 0.792], ["Dy", 0.5997, 0.6027, 0.328], ["O", 0.4325, 0.3924, 0.6482], ["Zn", 0.4481, 0.7355, 0.506], ["Zn", 0.402, 0.4604, 0.4825], ["O", 0.1573, 0.0964, 0.2123], ["Zn", 0.1098, 0.5463, 0.1422], ["Zn", 0.3808, 0.3775, 0.2524], ["O", 0.8742, 0.0816, 0.3103], ["O", 0.1362, 0.8825, 0.6048], ["O", 0.9965, 0.4349, 0.4474], ["O", 0.4091, 0.9014, 0.5442], ["O", 0.2713, 0.5376, 0.0785], ["O", 0.8784, 0.9172, 0.6512], ["Zn", 0.7818, 0.6147, 0.1332], ["Dy", 0.2864, 0.9633, 0.1545], ["Zn", 0.7434, 0.0777, 0.4397], ["O", 0.5711, 0.9472, 0.158], ["O", 0.5699, 0.0893, 0.4764], ["O", 0.9671, 0.7975, 0.3542], ["O", 0.2932, 0.1196, 0.5484], ["Zn", 0.8971, 0.4221, 0.0952], ["Zn", 0.7005, 0.8392, 0.6403], ["Dy", 0.5248, 0.3106, 0.8016], ["Zn", 0.3098, 0.3853, 0.0055], ["O", 0.7798, 0.6209, 0.4268], ["Zn", 0.1913, 0.5535, 0.6197], ["O", 0.7557, 0.6148, 0.971], ["Zn", 0.6022, 0.6581, 0.8268], ["O", 0.0769, 0.1201, 0.4416], ["O", 0.6413, 0.4856, 0.7917], ["Dy", 0.5106, 0.1482, 0.1271], ["Dy", 0.0272, 0.2739, 0.8485], ["O", 0.4402, 0.6698, 0.7638], ["Dy", 0.4746, 0.0602, 0.6437], ["O", 0.6112, 0.737, 0.537], ["O", 0.77, 0.9816, 0.9732], ["O", 0.9631, 0.1648, 0.004], ["O", 0.0621, 0.6835, 0.0542], ["O", 0.723, 0.749, 0.2112], ["O", 0.3157, 0.7839, 0.0939], ["O", 0.7668, 0.3753, 0.9955], ["Zn", 0.9633, 0.4742, 0.6191], ["O", 0.7375, 0.2657, 0.3933], ["Dy", 0.0785, 0.5806, 0.883], ["Dy", 0.6953, 0.5686, 0.6003], ["Dy", 0.5189, 0.9434, 0.3591], ["Zn", 0.9712, 0.7475, 0.1833], ["O", 0.2085, 0.8837, 0.3498], ["O", 0.2269, 0.7135, 0.8589], ["Dy", 0.7665, 0.9754, 0.181], ["Zn", 0.2564, 0.9574, 0.4981], ["O", 0.6884, 0.4701, 0.2094], ["Dy", 0.3865, 0.6592, 0.962], ["O", 0.4163, 0.5235, 0.3243], ["Dy", 0.3312, 0.6592, 0.2364], ["O", 0.2072, 0.2549, 0.9644], ["O", 0.3962, 0.0414, 0.0197], ["O", 0.8069, 0.4161, 0.5937], ["Dy", 0.5893, 0.4626, 0.0467], ["Zn", 0.7952, 0.7825, 0.379], ["O", 0.7093, 0.9236, 0.369], ["Dy", 0.2679, 0.0817, 0.8848], ["O", 0.1626, 0.961, 0.0034], ["O", 0.2076, 0.3351, 0.2609], ["Zn", 0.5819, 0.7799, 0.1152], ["O", 0.5758, 0.4877, 0.4806], ["O", 0.5097, 0.6204, 0.1224], ["Zn", 0.7812, 0.0503, 0.7095], ["O", 0.9476, 0.9099, 0.1368], ["Zn", 0.8963, 0.5271, 0.3587], ["O", 0.9285, 0.5691, 0.2007], ["Zn", 0.1494, 0.4495, 0.3734], ["O", 0.2899, 0.6797, 0.5492], ["Dy", 0.259, 0.2893, 0.6457], ["O", 0.632, 0.9725, 0.728], ["Zn", 0.9901, 0.7959, 0.687], ["Dy", 0.5551, 0.964, 0.91], ["O", 0.0404, 0.6402, 0.6138], ["O", 0.2082, 0.4738, 0.7672], ["O", 0.4358, 0.4628, 0.912], ["Zn", 0.7502, 0.3059, 0.2351], ["O", 0.6188, 0.2243, 0.6657], ["O", 0.8491, 0.189, 0.7947], ["O", 0.4175, 0.2938, 0.3964], ["O", 0.3972, 0.0712, 0.2729], ["Zn", 0.1696, 0.7966, 0.9958]]}, "run_times": ["r²SCAN and HSE06 on the channel's crystal in our DFT code (4 atoms): 11 s on 16 vCPUs (Intel Xeon).", "melt, quench and vibrations of the glass with PET-MAD, 6 runs (117 atoms): 1,708 to 1,811 s each on 4 vCPUs (AMD EPYC).", "r²SCAN relaxation of the glass in our DFT code, 6 runs (117 atoms): 115 to 1,409 s each on 16 vCPUs (AMD EPYC).", "levels of the glass in our DFT code, once with HSE06 and twice with dielectric-dependent PBE0, 6 runs (117 atoms): 348 to 911 s each on 16 vCPUs (AMD EPYC, Intel Xeon).", "melt and quench of the insulator on the channel with PET-MAD, 10 runs (294 atoms): 773 to 1,813 s each on 16 vCPUs (AMD EPYC, Intel Xeon).", "r²SCAN relaxation of the stack in our DFT code, 10 runs (384 atoms): 349 to 918 s each on 16 vCPUs (AMD EPYC)."]}